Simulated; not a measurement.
{"formula": "Ba3P6O6N8", "space_group": "P-3", "property": "point defect", "of": {"defect": "interstitial O"}, "method": {"name": "r²SCAN supercell at one k-point, searched from several starting structures in PBEsol, corrected for its size, and set against HSE06's band edges", "program": "VASP 6.6.1, with our DFT code for the band edges and the permittivity, and pydefect 0.10.1 for the correction", "known_error": "This sort of defect wasn't checked systematically, but donors' levels deeper than 0.1 eV were 0.4 eV from measured ones on average, and anion vacancies' 0.6 eV, and localised holes were up to 0.8 eV too deep; formation energies were 0.5 eV off for Schottky and Frenkel pairs, nearly all in halides, and a like calculation of neutral oxygen vacancies was 0.8 eV off."}, "notes": ["Charges from +2 to −2 were calculated, in a supercell of 69 atoms whose images lie 9.8 Å apart. There, at one mean-value k-point, away from Γ, VASP relaxed 18 defect structures with PBEsol, and then, with r²SCAN, the best at each charge that the defect held. A relaxation stops, often at its first step in the second functional, once it is predicted to gain under 4 meV more in the first or 8 meV in the second, and that gain is counted. One that runs out of steps may have up to 50 meV left. The size correction (after Kumagai and Oba) uses a static permittivity of 9.9 to 11.0 by axis.", "The remaining notes are on the crystal's structure and ground state.", "The gap in r²SCAN is typically 20 to 30% too narrow, by our tests."], "caution": "Some of these results are doubtful; see the notes after them.", "structure": {"cell": {"a": 7.419, "c": 6.333}, "sites": [["Ba", "1a", 0, 0, 0], ["Ba", "2d", "1/3", "2/3", 0.1146], ["P", "6g", 0.1763, 0.4002, 0.6027], ["O", "6g", 0.0772, 0.3679, 0.8211], ["N", "2d", "1/3", "2/3", 0.5724], ["N", "6g", 0.0229, 0.3283, 0.4019]], "relaxed_in": "r²SCAN", "starting_structure": "a measured one from the Crystallography Open Database"}, "values": {"host_band_gap_eV": 6.03, "stable_charges": [1, -1, -2], "transition_levels": [{"charges": "+1/-1", "above_valence_band_eV": null, "below_conduction_band_eV": null}, {"charges": "-1/-2", "above_valence_band_eV": 1.79, "below_conduction_band_eV": 4.23, "kind": "hole localised at the defect"}], "formation_energy_with_fermi_level_at_valence_band_top_eV": {"+2": 3.96, "+1": 3.67, "-1": 6.2, "-2": 8.0}, "formation_energy_with_fermi_level_in_mid_gap_eV": 1.97, "growth_for_these_energies": {"chemical_potentials_from_elements_at_0_K_eV": {"O": -3.84}, "in_equilibrium_with": ["solid Ba₃P₁₄ from the Materials Project", "solid BaP₁₀ from the Materials Project", "solid Ba₃(PO₄)₂ from the Materials Project"]}, "unpaired_electrons": {"+1": 1, "-1": 1, "-2": 0}, "capture_of_a_carrier": {"charge_before": -1, "captures": "electron", "zero_phonon_line_eV": 4.23, "relaxation_energy_eV": 1.17, "mean_phonon_energy_meV": 85, "huang_rhys_factor": 13.7, "classical_barrier_to_nonradiative_capture_eV": 2.0, "emission_peak_if_radiative_eV": 3.06, "emission_width_at_300_K_eV": 0.77}}, "ground_state": {"method": "r²SCAN", "program": "our DFT code", "energy_above_hull_meV_per_atom": 0, "magnetic_order": "none"}, "notes_on_the_results": {"notes": ["Aligned by the mean electrostatic potential, HSE06's valence-band top lies 0.64 eV below r²SCAN's, and its conduction-band bottom 0.28 eV above r²SCAN's, whose gap is 5.11 eV with the supercell's settings. Unless it is said below, a deep level stays put while those edges move, so its depth changes by that edge's shift.", "The level (+1/−1) isn't settled, since if the localised hole comes out too deep, it comes out too near the valence band. The crossing (+1/−2) doesn't depend on that, and lies 1.44 eV above the valence-band top. At the level (−1/−2) the hole is localised on and around one N (one with 1 Ba and 2 P neighbours). Its energy is taken from the orbital that it empties, in the distorted cell with that orbital filled, since r²SCAN would spread it out, and moves with the valence-band top from r²SCAN to HSE06.", "At a charge of −2, it has 1 P at 1.52 Å, and one P atom has moved 1.0 Å towards it. At a charge of +1, with one unpaired electron and 83% of the atoms' spin on one O and one N, it has 1 N at 1.31 Å. At a charge of −1 the defect has the localised hole. 42% of its orbital is on one N, with 40% on one O nearby. The N's 2 bonds to P, of 1.58 to 1.62 Å, lengthen by between 0.02 and 0.06 Å, and its bond to Ba, of 2.97 Å, lengthens by 0.06 Å.", "By these energies the crystal can't form from N₂ and O₂ at 1000 K and 1 bar (−1.03 eV for N and −1.10 eV for O), so the growth that needs the least of those gases is taken, whether or not it is the best. From its element at 0 K, whatever else that would form, it costs 3.84 eV less.", "At a charge of −1 the defect can capture an electron from the conduction-band bottom, which frees 4.23 eV. The atoms then move, by 2.4 amu^½ Å in mass-weighted distance, and give 1.17 eV to phonons, so the emission peaks at 3.06 eV. Of that relaxation, 0.34 eV is the correction for the cell's size, mostly for the ions' polarisation beyond it. The motion and its forces are only those within the cell. By the forces that set off that motion, the phonons' mean energy is 85 meV, and so the Huang–Rhys factor is 14. That makes the band 0.74 eV wide at half its height in the cold, and 0.77 eV at 300 K. The two states' parabolas cross 2.0 eV up, which is the classical barrier to capture without light. Any error in HSE06's gap passes into these energies. Stiff modes rule the phonons' mean energy, so the Huang–Rhys factor is a lower bound. The electron is taken from its band's edge, though by this method it first traps itself in this crystal, by 1.42 eV, which would lower the zero-phonon line by as much. In our tests in GaN, this method's emission peaks were 0.15 to 0.9 eV too low.", "By this method a hole also traps itself in the perfect crystal, by 0.23 eV, so no more than the rest of its depth binds it to the defect.", "These numbers aren't settled, and are only for information. Counted from the valence-band top, the runs put the level (+1/−1) at 1.27 eV.", "With the Fermi level at the valence-band top, the formation energy is 6.17 eV at a charge of 0. By these runs that charge is never stable.", "With the Fermi level less than 2.03 eV below the conduction-band bottom its energy is below zero, so it would form until it had pushed the Fermi level back.", "Each charge's spin was chosen at a k-point that splits degenerate levels, and in PBEsol unless another came close there, so a higher one may be the true one. Only its likeliest places were calculated, so a lower one may have been missed. Only the nearest neighbours are listed, so longer bonds may be left out. HSE06 often makes so wide a gap too narrow, by a few tenths of an eV or, in the widest, by over 2 eV, so levels may lie further from one edge or both than is given, and one just inside the true gap may be missed. The edges' error also passes into the formation energies of charged states, and of those with a shallow or localised carrier."]}, "run_times": {"this_property": ["Our DFT code, r²SCAN single point (23 atoms, 36 k-points): 11 s on 4 vCPUs (AMD EPYC).", "Our DFT code, HSE06 single point with band energies (23 atoms, 18 k-points, bands at 2 k-points): 61 s on 16 vCPUs (AMD EPYC).", "Our DFT code, r²SCAN single point with band energies (23 atoms, 80 k-points, bands at 4 k-points): 15 s on 4 vCPUs (AMD EPYC).", "Our DFT code, r²SCAN DFPT Γ-point phonons, permittivity and Born charges with their ground state (23 atoms, 36 k-points, further k-points of its own for the field's response): 33 s on 16 vCPUs (AMD EPYC).", "pydefect, finite-size charge corrections, 24 runs: 2 to 4 s each on 4 vCPUs (AMD EPYC), summing to 68 s.", "Its runs, timed or not, include those on the perfect crystal, and any on an element, but not those behind its hull of competing phases."]}}